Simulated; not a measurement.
{"formula": "ZrNBr", "space_group": "R-3m", "property": "point defect", "of": {"defect": "interstitial Br"}, "method": {"name": "HSE06 supercell at one k-point, with the atoms held where r²SCAN+rVV10 left them after a search in PBEsol, and corrected for its size", "program": "VASP 6.6.1, with our DFT code for the band gap and the permittivities, and pydefect 0.10.1 for the correction"}, "notes": ["Charges from +1 to −1 were calculated, in a supercell of 48 atoms whose images lie 9.6 Å apart. There, at one mean-value k-point, away from Γ, VASP relaxed 14 defect structures with PBEsol, and then, with r²SCAN+rVV10, the best at each charge that the defect held. A relaxation stops, often at its first step in the second functional, once it is predicted to gain under 4 meV more in the first or 8 meV in the second, and that gain is counted. One that runs out of steps may have up to 50 meV left. The size correction (after Kumagai and Oba) uses a static permittivity of 5.9 to 14.4 by axis.", "Only its likeliest places were calculated, so a lower one may have been missed. Only the nearest neighbours are listed, so longer bonds may be left out.", "The remaining notes are on the crystal's structure and ground state.", "The gap in r²SCAN+rVV10 is typically 20 to 30% too narrow, by our tests."], "structure": {"cell": {"a": 3.641, "c": 29.342}, "sites": [["Zr", "6c", 0, 0, 0.1224], ["N", "6c", 0, 0, 0.1961], ["Br", "6c", 0, 0, 0.3884]], "relaxed_in": "r²SCAN+rVV10", "starting_structure": "a calculated one from the Materials Project"}, "values": {"host_band_gap_eV": 2.37, "stable_charges": [1, -1], "transition_levels": [{"charges": "+1/-1", "above_valence_band_eV": 1.77, "below_conduction_band_eV": 0.59}]}, "ground_state": {"method": "r²SCAN+rVV10", "program": "our DFT code", "energy_above_hull_meV_per_atom": 0, "magnetic_order": "none"}, "notes_on_the_results": {"notes": ["VASP then ran HSE06 on three of the defect's structures and on the perfect cell, with the atoms held. Those are the states that were stable in r²SCAN or might become so, and the hybrid hasn't tested any other charge. The valence-band top is the perfect cell's highest level, moved by r²SCAN's step from its k-point to the true top, and the gap of 2.4 eV is HSE06's by our DFT code.", "As the Fermi level rises through the gap, the defect's charge goes from +1 to −1. (+1/−1) lies 1.77 eV above the valence-band top and 0.59 eV below the conduction-band bottom. It takes more than one electron at once (negative U), and there the charge 0 lies 0.29 eV higher.", "Counting from the valence-band top, the study from r²SCAN+rVV10's energies, in the same gap, has (+1/−1) at 1.77 eV.", "At a charge of −1, it has 6 Br at 2.93 to 2.96 Å and 2 Zr at 3.50 to 3.53 Å. At a charge of +1, it has 2 Br at 2.32 to 2.73 Å, and one Br atom has moved 1.3 Å away from it."], "on_the_method": {"known_error": "This sort of defect wasn't checked systematically, but donors' levels deeper than 0.1 eV were 0.3 eV from measured ones on average, and anion vacancies' 0.5 eV."}}, "run_times": {"this_property": ["Our DFT code, r²SCAN single point, 2 runs (6 atoms): 6 s (100 k-points) and 9 s (432 k-points) on 4 vCPUs (AMD EPYC).", "Our DFT code, r²SCAN single point with band energies, 2 runs (6 atoms, 100 k-points): 7 s (bands at 33 k-points) and 8 s (bands at 81 k-points) on 4 vCPUs (AMD EPYC).", "Our DFT code, HSE06 single point with band energies (6 atoms, 100 k-points, bands at 1 k-point): 21 s on 16 vCPUs (AMD EPYC).", "Our DFT code, r²SCAN single point with band energies (6 atoms, 169 k-points, bands at 4 k-points): 6 s on 4 vCPUs (AMD EPYC).", "Our DFT code, r²SCAN DFPT Γ-point phonons, permittivity and Born charges with their ground state (6 atoms, 169 k-points, further k-points of its own for the field's response): 14 s on 16 vCPUs (AMD EPYC).", "pydefect, finite-size charge corrections, 16 runs: 2 to 3 s each on 4 vCPUs (AMD EPYC), summing to 34 s.", "Its runs, timed or not, include those on the perfect crystal, and the semilocal search for the defect's structures."]}}